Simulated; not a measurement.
{"material": "amorphous SiO₂/largely crystalline HfO₂ with an oxide layer of 50% B and 50% Lu", "family": "dipole layers between amorphous silica and largely crystalline hafnia", "design": {"dopant": "B", "codopant": "Lu", "share": 50}, "added_cations_1e14_per_cm2": {"B": 3.63, "Lu": 3.63}, "method": "Learned potentials made this structure. NEP89 quenched the two films, and PET-MAD relaxed them, and then, with every mass set to 25 u, melted the middle of the stack at 5000 K, held it at 3200 K for 4.5 ps, cooled it to 1400 K in 9 ps and then to 100 K, and relaxed it. r²SCAN at 500 eV (PAW, Γ point, dipole correction) then relaxed it for up to 12 steps, towards 0.12 eV/Å. Atoms tagged 0 stayed where the potentials put them, and those tagged 2 moved as one body. The undoped stacks' and crystalline oxides' values were calculated beforehand in the DFT code, with the same PAW files. A threshold shift is the vacuum step of a blank, which is the same stack with a layer of HfO₂, less this stack's.", "check_against_measurements": "This method missed its check: for six elements, differences between mean shifts were 0.32 V off, where 0.25 was allowed and predicting no change gives 0.44. That supports a large change's direction, and not its size. The other quantities are unchecked. No measured shift was compared for B. No measured shift was compared for Lu.", "limits": "There is no silicon channel, gate metal or fixed charge, and the layer was put at the interface by hand. The potentials have no explicit long-range electrostatics. PET-MAD's energies favour large dipoles more than r²SCAN's do, so it probably exaggerates differences between layers. The slab's free faces can set its gap. The melt's height is fixed by an assumed volume for each oxide, which the added thickness mostly repeats.", "note": "This is one small glass. Its step scatters from glass to glass by 0.6 to 1.2 V, depending on the layer, so only the mean of many is a prediction. A state's shares are as the DFT code divides it among the atoms, and another division would give other shares.", "zero_of_the_shifts": "The blank only adds HfO₂ to HfO₂, which should shift nothing, yet its vacuum step lies 0.26 ± 0.05 V from that of the stack with no layer, for an unknown cause. So the zero of these shifts is unsure by about that much, and those from the blank were mostly more negative than the measured ones. This layer's mean shift is negative from the blank and positive from the stack with no layer, so the calculation doesn't show which way it moves a threshold.", "threshold_shift_of_all_cells_V": {"mean": -0.141, "standard_error": 0.079, "cells": 125, "mean_from_the_stack_with_no_layer": 0.133}, "r2SCAN": {"vacuum_step_hafnia_less_silica_eV": -1.447, "slab_gap_eV": 3.626, "highest_filled_state_shares": {"Si": 0.0, "O": 0.94, "Hf": 0.04, "Lu": 0.01, "B": 0.0}, "lowest_empty_state_shares": {"Si": 0.0, "O": 0.44, "Hf": 0.55, "Lu": 0.0, "B": 0.0}, "threshold_shift_V": -0.465, "largest_force_left_eV_per_angstrom": 0.479, "dopants": {"B": {"effective_coordination_number": 2.93, "oxygen_bond_angstrom": 1.362, "share_of_its_oxygens_on_Si": 0.36, "share_of_its_oxygens_on_Hf": 0.36}, "Lu": {"effective_coordination_number": 5.56, "oxygen_bond_angstrom": 2.258, "share_of_its_oxygens_on_Si": 0.37, "share_of_its_oxygens_on_Hf": 0.53}}, "Si_O_Si_bridges": 42, "oxygens_on_one_Si": 13, "O_O_bonds": 0}, "structure_from_the_learned_potentials": {"cell_angstrom": [10.5, 10.5, 29.0], "elements": "Si Si O O O O Si Si O Si Si Si O O Si O O O O O Si Si Si O Si Si O O Si Si O Si O O O O O Si Si O O O O O O O O O O O Si O Si O O O Si O O O Si O O O O O O O O Si Si O O O O O O O O Hf Hf O Hf Hf O O Hf O O Hf Hf O O O Hf O O O O O O O Hf O O Hf Hf Hf Hf O O Hf Hf O O O Hf Hf O O O O O O Hf O O Hf Hf O O O O Hf O O Hf O O O Hf O Hf O O O O Lu O B B Lu Lu B O B Lu O O O O O O O", "tags": "01010001011101111101010101100000111011110001101110110101101000011001101012222211222222211221121212121111111222211221222111212212121221111122111111111111111111111111", "positions_angstrom": [[0.085, 1.847, 6.36], [1.136, 8.28, 9.426], [5.733, 1.923, 9.023], [1.645, 2.434, 11.252], [9.48, 2.924, 5.729], [9.494, 8.159, 6.3], [8.336, 3.964, 6.356], [8.971, 6.252, 14.643], [6.788, 7.422, 6.071], [3.331, 2.568, 11.51], [6.997, 1.794, 9.987], [2.558, 10.008, 11.73], [6.843, 3.628, 5.782], [3.573, 6.293, 11.421], [4.423, 7.655, 11.361], [5.13, 2.521, 12.223], [3.332, 8.97, 16.247], [1.955, 3.54, 15.767], [8.656, 5.58, 6.252], [7.888, 6.876, 13.58], [0.212, 9.227, 6.651], [0.505, 3.592, 11.29], [4.4, 2.756, 8.628], [10.136, 3.494, 12.633], [8.275, 7.118, 6.732], [8.713, 7.536, 9.881], [1.808, 9.337, 10.458], [4.267, 8.167, 5.289], [3.259, 9.254, 6.039], [3.869, 7.798, 8.408], [1.657, 8.867, 5.928], [5.261, 3.991, 6.042], [5.774, 2.054, 15.396], [7.999, 6.464, 10.897], [10.454, 6.622, 14.086], [4.216, 2.88, 5.417], [3.686, 8.88, 12.164], [4.927, 0.776, 15.987], [7.095, 6.437, 12.249], [3.751, 3.181, 10.028], [1.594, 2.156, 5.811], [10.28, 0.24, 6.164], [2.362, 7.375, 8.835], [4.705, 8.001, 9.794], [8.682, 6.831, 16.112], [8.092, 7.309, 8.352], [8.394, 1.479, 9.259], [3.487, 0.864, 11.641], [7.153, 3.233, 10.728], [3.715, 9.208, 7.61], [6.51, 3.398, 12.199], [8.341, 8.985, 10.522], [5.203, 6.975, 5.968], [5.826, 7.457, 12.153], [8.313, 3.641, 7.937], [7.563, 9.827, 13.115], [8.235, 10.104, 11.699], [0.012, 2.103, 7.962], [10.352, 7.402, 9.937], [4.516, 6.73, 7.408], [3.172, 1.799, 6.088], [5.078, 5.465, 5.343], [3.427, 1.845, 7.699], [1.254, 5.047, 11.263], [9.993, 3.554, 10.026], [3.462, 0.288, 5.532], [4.916, 3.97, 7.655], [1.837, 7.414, 15.379], [6.977, 0.612, 11.124], [9.313, 2.744, 8.83], [2.539, 5.318, 12.202], [0.502, 9.185, 8.27], [5.343, 10.019, 14.986], [4.191, 4.216, 21.898], [1.714, 2.461, 23.656], [4.523, 5.966, 23.71], [9.773, 2.459, 23.711], [1.714, 5.963, 23.657], [10.499, 1.168, 14.037], [9.201, 2.844, 14.211], [3.08, 9.463, 22.183], [6.963, 9.464, 23.655], [5.668, 7.712, 23.285], [0.416, 4.208, 23.286], [4.19, 0.714, 21.899], [1.663, 7.714, 21.697], [0.416, 7.709, 23.284], [5.226, 0.34, 17.536], [7.938, 9.523, 20.087], [0.419, 0.709, 23.286], [8.331, 9.462, 22.183], [0.268, 5.851, 19.578], [8.162, 7.487, 18.676], [9.443, 0.71, 21.898], [6.519, 3.976, 19.457], [6.913, 7.709, 21.697], [5.353, 9.55, 19.745], [1.714, 9.461, 23.656], [2.851, 7.615, 18.318], [6.965, 5.964, 23.657], [5.362, 7.814, 17.767], [2.709, 9.518, 20.069], [9.452, 6.076, 17.811], [9.727, 0.241, 11.942], [5.484, 2.342, 19.731], [1.337, 7.663, 19.592], [1.624, 4.22, 19.639], [3.079, 5.965, 22.183], [5.666, 0.712, 23.285], [4.522, 9.462, 23.71], [6.961, 2.461, 23.655], [3.792, 9.492, 18.318], [9.332, 9.43, 18.556], [9.774, 5.96, 23.708], [1.663, 4.212, 21.7], [3.442, 1.43, 15.766], [8.33, 2.459, 22.184], [8.33, 5.96, 22.183], [4.52, 2.466, 23.711], [0.197, 9.472, 19.976], [2.624, 2.473, 20.106], [0.059, 7.888, 17.981], [9.441, 4.208, 21.899], [8.021, 2.391, 19.978], [3.08, 2.464, 22.183], [6.913, 0.711, 21.699], [0.281, 2.749, 19.177], [5.665, 4.213, 23.286], [9.135, 2.318, 18.094], [6.91, 4.214, 21.7], [8.75, 4.666, 14.71], [1.663, 0.714, 21.698], [9.441, 7.711, 21.896], [6.496, 7.883, 19.604], [10.444, 0.599, 18.012], [2.938, 5.828, 20.059], [6.551, 0.734, 19.536], [9.669, 2.398, 16.172], [4.192, 7.714, 21.896], [9.773, 9.46, 23.71], [1.393, 0.81, 19.581], [2.555, 4.573, 17.771], [4.215, 5.983, 18.181], [7.948, 0.608, 18.045], [6.45, 4.964, 12.525], [3.21, 3.885, 12.564], [2.487, 0.507, 17.994], [4.19, 3.595, 16.029], [5.795, 5.97, 19.671], [1.568, 4.392, 16.729], [0.196, 0.394, 12.94], [6.018, 0.733, 13.334], [1.258, 1.182, 16.085], [2.012, 8.716, 15.796], [4.386, 5.888, 16.1], [1.28, 6.716, 14.356], [5.009, 7.874, 15.659], [8.256, 4.358, 18.293], [2.203, 6.071, 13.581], [0.374, 4.978, 16.908], [1.413, 10.242, 12.838], [5.217, 4.174, 17.89], [7.417, 2.505, 13.261], [1.097, 9.657, 15.733]]}, "structure_after_r2SCAN": {"cell_angstrom": [10.5, 10.5, 29.0], "elements": "Si Si O O O O Si Si O Si Si Si O O Si O O O O O Si Si Si O Si Si O O Si Si O Si O O O O O Si Si O O O O O O O O O O O Si O Si O O O Si O O O Si O O O O O O O O Si Si O O O O O O O O Hf Hf O Hf Hf O O Hf O O Hf Hf O O O Hf O O O O O O O Hf O O Hf Hf Hf Hf O O Hf Hf O O O Hf Hf O O O O O O Hf O O Hf Hf O O O O Hf O O Hf O O O Hf O Hf O O O O Lu O B B Lu Lu B O B Lu O O O O O O O", "tags": "01010001011101111101010101100000111011110001101110110101101000011001101012222211222222211221121212121111111222211221222111212212121221111122111111111111111111111111", "positions_angstrom": [[0.085, 1.847, 6.36], [1.12, 8.274, 9.427], [5.733, 1.923, 9.023], [1.626, 2.38, 11.209], [9.48, 2.924, 5.729], [9.494, 8.159, 6.3], [8.336, 3.964, 6.356], [8.818, 6.295, 14.587], [6.788, 7.422, 6.071], [3.304, 2.532, 11.507], [6.992, 1.773, 9.992], [2.489, 9.978, 11.777], [6.843, 3.628, 5.782], [3.539, 6.269, 11.472], [4.378, 7.638, 11.362], [5.052, 2.522, 12.165], [2.721, 9.244, 16.245], [1.194, 3.507, 15.642], [8.656, 5.58, 6.252], [7.944, 6.92, 13.377], [0.212, 9.227, 6.651], [0.497, 3.548, 11.246], [4.4, 2.756, 8.628], [10.119, 3.458, 12.571], [8.275, 7.118, 6.732], [8.67, 7.505, 9.888], [1.786, 9.326, 10.474], [4.267, 8.167, 5.289], [3.259, 9.254, 6.039], [3.869, 7.798, 8.408], [1.657, 8.867, 5.928], [5.261, 3.991, 6.042], [5.171, 2.021, 15.292], [7.936, 6.352, 10.792], [10.349, 6.784, 14.32], [4.216, 2.88, 5.417], [3.615, 8.83, 12.199], [4.3, 0.76, 15.898], [7.053, 6.403, 12.154], [3.724, 3.162, 10.025], [1.594, 2.156, 5.811], [10.28, 0.24, 6.164], [2.362, 7.375, 8.835], [4.669, 8.0, 9.807], [8.246, 6.759, 16.012], [8.092, 7.309, 8.352], [8.396, 1.48, 9.272], [3.445, 0.826, 11.738], [7.144, 3.201, 10.759], [3.715, 9.208, 7.61], [6.436, 3.384, 12.194], [8.197, 8.888, 10.603], [5.203, 6.975, 5.968], [5.796, 7.435, 12.095], [8.313, 3.641, 7.937], [7.348, 9.847, 13.161], [8.076, 10.039, 11.752], [0.012, 2.103, 7.962], [10.318, 7.426, 9.959], [4.516, 6.73, 7.408], [3.172, 1.799, 6.088], [5.078, 5.465, 5.343], [3.427, 1.845, 7.699], [1.272, 4.988, 11.144], [9.977, 3.571, 10.002], [3.462, 0.288, 5.532], [4.916, 3.97, 7.655], [1.92, 7.806, 14.766], [6.909, 0.583, 11.106], [9.313, 2.744, 8.83], [2.481, 5.26, 12.162], [0.502, 9.185, 8.27], [4.77, 10.015, 14.89], [3.376, 4.176, 21.793], [0.899, 2.42, 23.551], [3.708, 5.925, 23.605], [8.958, 2.418, 23.606], [0.899, 5.923, 23.552], [10.327, 1.138, 13.993], [9.094, 2.868, 14.136], [2.265, 9.422, 22.078], [6.148, 9.424, 23.55], [4.853, 7.671, 23.18], [-0.399, 4.168, 23.181], [3.375, 0.673, 21.794], [0.848, 7.673, 21.592], [-0.4, 7.669, 23.18], [4.564, 0.321, 17.462], [7.169, 9.468, 19.961], [-0.396, 0.668, 23.181], [7.516, 9.421, 22.078], [-0.54, 5.838, 19.577], [7.404, 7.402, 18.566], [8.628, 0.67, 21.793], [5.77, 3.931, 19.34], [6.098, 7.669, 21.593], [4.607, 9.522, 19.691], [0.899, 9.42, 23.551], [2.115, 7.606, 18.147], [6.15, 5.924, 23.552], [4.608, 7.79, 17.676], [1.93, 9.439, 19.978], [8.726, 6.003, 17.799], [9.605, 0.099, 11.963], [4.719, 2.31, 19.592], [0.62, 7.63, 19.486], [0.808, 4.195, 19.508], [2.264, 5.925, 22.078], [4.85, 0.671, 23.18], [3.707, 9.421, 23.605], [6.146, 2.42, 23.55], [3.084, 9.488, 18.283], [8.607, 9.373, 18.467], [8.958, 5.919, 23.603], [0.848, 4.172, 21.595], [2.817, 1.438, 15.714], [7.515, 2.418, 22.079], [7.515, 5.92, 22.078], [3.705, 2.425, 23.606], [-0.573, 9.426, 19.902], [1.83, 2.466, 20.016], [-0.67, 7.826, 17.919], [8.626, 4.167, 21.794], [7.243, 2.344, 19.866], [2.265, 2.424, 22.078], [6.098, 0.671, 21.594], [-0.519, 2.659, 19.177], [4.85, 4.173, 23.182], [8.417, 2.271, 17.977], [6.095, 4.173, 21.595], [8.694, 4.705, 14.555], [0.848, 0.674, 21.593], [8.626, 7.67, 21.791], [5.738, 7.845, 19.486], [9.736, 0.528, 17.926], [2.122, 5.82, 19.926], [5.808, 0.707, 19.407], [9.124, 2.286, 16.095], [3.376, 7.673, 21.792], [8.958, 9.419, 23.605], [0.617, 0.788, 19.512], [1.929, 4.414, 17.682], [3.485, 5.949, 18.079], [7.244, 0.584, 17.933], [6.382, 4.957, 12.506], [3.126, 3.836, 12.601], [1.804, 0.531, 17.987], [3.51, 3.585, 15.885], [5.028, 5.928, 19.575], [0.881, 4.25, 16.713], [0.066, 0.322, 12.936], [5.779, 0.739, 13.377], [0.641, 1.071, 16.102], [1.548, 8.883, 15.581], [3.609, 5.878, 16.014], [1.173, 6.819, 14.174], [4.145, 7.885, 15.492], [7.519, 4.284, 18.178], [1.947, 5.932, 13.517], [-0.315, 4.737, 17.129], [1.315, 10.206, 12.86], [4.559, 4.172, 17.727], [7.271, 2.505, 13.316], [0.417, 9.502, 15.665]]}, "run_times": ["melt and quench of 2 cells with the learned potential PET-MAD, 64 runs (164 atoms): 3,859 to 5,714 s each on 4 vCPUs (AMD EPYC, Intel Xeon).", "r²SCAN relaxation, 127 runs (164 atoms): 118 to 786 s each on 16 vCPUs (AMD EPYC, Intel Xeon).", "HSE06 single point, 4 runs (164 atoms): 453 to 815 s each on 16 vCPUs (AMD EPYC, Intel Xeon)."]}